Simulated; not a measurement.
{"formula": "Cu2Ag2Au5", "space_group": "C2/m", "property": "Mössbauer parameters", "of": {"nucleus": "197Au"}, "method": {"name": "r²SCAN", "program": "dft", "known_error": "Those of linear gold(I) were 11 to 38% too small, and those of square-planar gold(III) up to 1.9 mm/s off, most of all where the measured one is near zero."}, "notes": ["Spin–orbit coupling is left out, which can move the gradients at and beside Au. In our tests it moved some heavy elements' by next to nothing, and Bi's in Bi₂Se₃ by over half."], "structure": {"cell": {"a": 4.839, "b": 8.626, "c": 7.163, "beta": 101.94}, "sites": [["Cu", "4i", 0.2278, 0, 0.6645], ["Ag", "4g", 0, 0.3364, 0], ["Au", "2a", 0, 0, 0], ["Au", "8j", 0.2376, 0.3378, 0.663]], "relaxed_in": "r²SCAN", "starting_structure": "a calculated one from the Alexandria database"}, "values": {"sites": {"Au1": {"isomer_shift_mm_per_s": null, "quadrupole_splitting_mm_per_s": -0.89, "Vzz_1e21_V_per_m2": -8.27, "asymmetry": 0.3, "Vzz_axis": "at 70° to its shortest bond (to Ag)"}, "Au2": {"isomer_shift_mm_per_s": null, "quadrupole_splitting_mm_per_s": -0.72, "Vzz_1e21_V_per_m2": -6.38, "asymmetry": 0.6, "Vzz_axis": "at 56° to its shortest bond (to Cu)"}}}, "ground_state": {"method": "r²SCAN", "program": "dft", "energy_above_hull_meV_per_atom": 50, "magnetic_order": "none"}, "notes_on_the_results": {"notes": ["The parameters are for atoms at rest. Velocities are for the γ ray of 77.3 keV. The splitting has the sign of eQVzz, for the ground level's tabulated quadrupole moment Q of +547 mb (Stone, IAEA, INDC(NDS)-0833, 2021). A site's number counts its element's sites in the structure's order.", "At Au1 the isomer shift comes out as +0.83 mm/s.", "At Au2 the isomer shift comes out as +0.57 mm/s.", "By Löwdin's projections in the DFT code, Au1's d orbitals hold 9.78 electrons, and dxy + dx²−y² − (dxz + dyz)/2 − dz² is +0.02, with z along the axis of Vzz; Au2's d orbitals hold 9.77 electrons, and dxy + dx²−y² − (dxz + dyz)/2 − dz² is +0.01, with z along the axis of Vzz. These counts move charge from anions to cations, so they compare only between sites with like neighbours, and to about 0.03 electron. A positive imbalance makes Vzz more positive, but uneven p orbitals, which aren't counted, often outweigh it.", "The isomer shift is against a source in Pt, from the density at the nucleus by a straight line that is fitted to the measured shifts of 12 sites. It misses those by nearly a fifth of their range, so the shift isn't given as a value."]}, "run_times": {"this_property": ["r²SCAN single point with electric field gradients (9 atoms, 3,072 k-points): 2.0 min on 16 vCPUs (Intel Xeon).", "r²SCAN single point with electric field gradients on a coarser k-mesh as a check (9 atoms, 1,352 k-points): 28 s on 16 vCPUs (Intel Xeon).", "r²SCAN single point (9 atoms, 640 k-points): 40 s on 16 vCPUs (Intel Xeon).", "Together these used 50 vCPU-minutes."]}}